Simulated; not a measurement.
{"formula": "Rb2NaErF6", "space_group": "Fm-3m", "property": "orbital make-up of the electronic states", "method": {"name": "r²SCAN, with Löwdin's projections of the states", "program": "our DFT code", "known_error": "In our tests on 61 crystals, our DFT code and VASP agreed within 0.05 eV on a centre and 1 point on a share nine times in ten, but another choice of orbitals often changes a share by 10 to 60% of itself, and typically moves a centre by 0.1 eV, or by 0.3 for an early metal's d and 0.7 for a metal's p."}, "notes": ["Our DFT code projects the states on free atoms' orbitals, made orthogonal by Löwdin's method, and our own script averages over energy, so counts and shares are approximate.", "A shell's centre is the mean energy of the middle 80% of its filled states, over all its element's atoms, and its marks are the means around their 10% and 90% points. Its count includes its share of the bonds, so a formally empty shell has one too.", "What a shell has below the lowest energy that is counted, as in the 2s bands of N, O and F, is left out, so its count can be short.", "Energies are from the valence-band top, and states are counted down to −12 eV, or −17 for Rb 4p. A shell may have gaps between its marks, so its centre is a mean and needn't be a level. Weight in a distant band can pull a mark far out, and the centre too.", "The shares of the highest filled and the lowest empty state are means over any states that are degenerate with them. Those within 0.3 eV can differ, since a flatter band nearby can outweigh that state.", "The d shell of Er is wide enough to take in part of the neighbours' states, so its weight in the filled states can be too high.", "These states are calculated without spin–orbit coupling, which would split Rb 4p.", "The remaining notes are on the crystal's structure and ground state.", "Er is calculated as trivalent, with its 4f electrons held in the core, so their moment and levels are left out. Its PAW file is pslibrary's, regenerated with an added f projector that was set by agreement with VASP.", "The gap in r²SCAN is usually too narrow, but the 4f levels that are left out, above all Pr's and Tb's, can really lie inside a wide gap, and make the real one narrower still."], "caution": "Some of these results are doubtful; see the notes after them.", "structure": {"cell": {"a": 8.78}, "sites": [["Rb", "8c", 0.25, 0.25, 0.25], ["Na", "4a", 0, 0, 0], ["Er", "4b", 0.5, 0.5, 0.5], ["F", "24e", 0.2569, 0, 0]], "relaxed_in": "r²SCAN", "starting_structure": "a calculated one from the Materials Project"}, "values": {"filled_shells": {"Rb 4p": {"electrons_per_atom": 6.0, "centre_eV": -6.86, "lower_mark_eV": -7.0, "upper_mark_eV": -6.8}, "Er 5d": {"electrons_per_atom": 1.1, "centre_eV": -1.36, "lower_mark_eV": -3.0, "upper_mark_eV": -1.0}, "F 2p": {"electrons_per_atom": 5.7, "centre_eV": -0.71, "lower_mark_eV": -1.6, "upper_mark_eV": -0.2}}, "shares_within_0.3_eV_of_the_valence_band_top_percent": {"F 2p": 99, "the rest": 1}, "shares_within_0.3_eV_of_the_conduction_band_bottom_percent": {"F 2p": 1, "the rest": 99}, "shares_of_the_highest_filled_state_percent": {"F 2p": 100}, "shares_of_the_lowest_empty_state_percent": {"the rest": 100}}, "ground_state": {"method": "r²SCAN", "program": "our DFT code", "energy_above_hull_meV_per_atom": 0, "magnetic_order_without_4f_moments": "none"}, "notes_on_the_results": {"notes": ["The highest energy at which Rb 4p holds most of the states is −6.71 eV, and the next band begins 4.70 eV above that.", "The rest of the states lies in shells that aren't named, such as most elements' outer s, or in no orbital, as between the atoms. At the conduction-band bottom it is so large that the named shells are a poor description. Most metals' empty p shells aren't projected on, so their neighbours' counts and shares take in part of that weight."]}, "run_times": {"this_property": ["Our DFT code, r²SCAN single point with density of states (10 atoms, 5×5×5 k-mesh, 11×11×11 k-mesh for the density of states): 6 s on 16 vCPUs (AMD EPYC)."]}}